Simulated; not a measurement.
{"formula": "CaIrPdGe2", "space_group": "I-4m2", "property": "relaxed structure and formation energy", "method": {"name": "r²SCAN", "program": "dft", "known_error": "On alloys and other crystals with few anions or none in our tests, it missed measured formation enthalpies by 0.05 eV per atom and volumes by 1.5% on average. Its competing phases and elements may have used any of our builds. Put on one zero, their energies agreed within 0.13 meV per atom in nine of ten, but about one magnetic run in fifty ended in another state."}, "notes": ["A learned potential took the relaxation's first steps, and DFT finished it. No distortion of lower symmetry was looked for, except any that an order of spins or orbitals brings, so the crystal may be unstable against one.", "The values with spin–orbit coupling rest on a further run, with no atom moved. All the others leave it out.", "The hull is built from a list of measured and predicted phases of these elements, in the same method. Most of those were relaxed by a learned potential and then loosely by DFT, which in a few left the potential's cell as it was.", "In our tests the cohesive energies of 22 transition metals missed by 0.4 eV per atom on average, and a compound carries its elements' errors in proportion.", "The states at the Fermi level are averaged over about 0.1 eV.", "Our list of phases has no other structure of this formula, so none was compared."], "values": {"formation_energy_eV_per_atom": -0.692, "energy_above_hull_meV_per_atom": 41, "cohesive_energy_eV_per_atom": 4.91, "band_gap_eV": 0.0, "states_at_fermi_level_per_eV_per_atom": 0.55, "unenhanced_sommerfeld_coefficient_mJ_per_K2_per_mol_of_atoms": 1.3, "density_g_per_cm3": 8.8, "volume_Å3_per_atom": 18.26, "magnetic_order": "none", "formation_energy_with_spin_orbit_eV_per_atom": -0.685, "band_gap_with_spin_orbit_eV": 0.0, "states_at_fermi_level_with_spin_orbit_per_eV_per_atom": 0.54, "dimensions_of_bonding": 3, "is_polar": false, "nearest_neighbours_Å": {"Ir–Ge": 2.48, "Pd–Ge": 2.48, "Ca–Ge": 3.23}, "neighbours": {"Ca": "8 Ge at 3.23 Å, 4 Ir at 3.34 Å and 4 Pd at 3.34 Å", "Ir": "4 Ge at 2.48 Å, 4 Pd at 2.96 Å and 4 Ca at 3.34 Å", "Pd": "4 Ge at 2.48 Å, 4 Ir at 2.96 Å and 4 Ca at 3.34 Å", "Ge": "2 Ir at 2.48 Å, 2 Pd at 2.48 Å, 1 Ge at 2.57 Å and 4 Ca at 3.23 Å"}, "lowest_mixture_of_other_formulas": [{"formula": "CaIr2Ge2", "space_group": "I4/mmm", "share_of_atoms": 0.5, "formation_energy_eV_per_atom": -0.736, "structure_is_from": "the Materials Project"}, {"formula": "CaPd2Ge2", "space_group": "I4/mmm", "share_of_atoms": 0.5, "formation_energy_eV_per_atom": -0.729, "structure_is_from": "the Materials Project"}], "energy_above_that_mixture_meV_per_atom": 41}, "structure": {"cell": {"a": 4.189, "c": 10.406}, "sites": [["Ca", "2a", 0, 0, 0], ["Ir", "2c", 0, 0.5, 0.25], ["Pd", "2d", 0, 0.5, 0.75], ["Ge", "4e", 0, 0, 0.3767]], "relaxed_in": "r²SCAN", "before_relaxation": {"source": "a calculated one from the Alexandria database", "space_group": "I-4m2", "cell": {"a": 4.197, "c": 10.6}, "sites": [["Ca", "2a", 0, 0, 0], ["Ir", "2c", 0, 0.5, 0.25], ["Pd", "2d", 0, 0.5, 0.75], ["Ge", "4e", 0, 0, 0.3786]]}}, "notes_on_the_results": {"notes": ["The formation energy is relative to fcc Ca, fcc Ir, fcc Pd (ferromagnetic in r²SCAN, unlike the real metal; the moments lower that metal by about 10 meV per Pd atom) and diamond Ge.", "No lower state came from starting with parallel or opposed spins."]}, "run_times": {"relaxation_and_ground_state": ["The learned potential PET-MAD, first guess at the structure, which DFT may not use (5 atoms): 13 s on 4 vCPUs (AMD EPYC).", "r²SCAN single point, 10 runs: from 6 s (5 atoms, 400 k-points, light settings) to 28 s (10 atoms, 200 k-points, spin-polarised, light settings) on 4 vCPUs (AMD EPYC), summing to 1.9 min.", "r²SCAN single point (10 atoms, 288 k-points, spin-polarised, light settings): 17 s on 16 vCPUs (AMD EPYC).", "r²SCAN relaxation (5 atoms, 400 k-points, 5 steps): 12 s on 4 vCPUs (Intel Xeon).", "r²SCAN single point with band energies (5 atoms, 512 k-points, bands at 210 k-points): 24 s on 4 vCPUs (AMD EPYC).", "r²SCAN single point with density of states (5 atoms, 243 k-points, 1,944-point k-mesh for the density of states): 13 s on 4 vCPUs (Intel Xeon).", "r²SCAN+SOC single point with density of states (5 atoms, 243 k-points, 1,944-point k-mesh for the density of states): 13 s on 16 vCPUs (AMD EPYC).", "Together these used 20 vCPU-minutes."]}}